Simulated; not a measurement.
{"formula": "K2S", "space_group": "Fm-3m", "property": "relaxed structure and ground state", "method": {"name": "vdW-DF3-opt2", "program": "VASP 6.6.1", "in_general": "The crystal is relaxed with density functional theory in VASP, a plane-wave PAW code, using vdW-DF3-opt2, a nonlocal van der Waals functional, with spin. DFT starts from a learned potential's guess (PET-MAD or PET-OMat) where that lies near the starting structure, and from the starting structure too where the guess goes far. A few collinear magnetic orders are tried wherever a moment survives, and the relaxation keeps the starting symmetry unless such an order lowers it. All this is at 0 K, for perfectly ordered crystals, without zero-point energy, spin–orbit coupling or a Hubbard U. VASP gives the energies, forces and stresses, and our own optimiser moves the atoms and the cell, with the stress corrected for the finite cutoff."}, "values": {"volume_Å3_per_atom": 32.93, "density_g_per_cm3": 1.85, "formation_energy_eV_per_atom": -1.155, "band_gap_eV": 2.21, "least_direct_gap_eV": 2.44, "magnetic_order": "none"}, "structure": {"cell": {"a": 7.339}, "sites": [["K", "8c", 0.25, 0.25, 0.25], ["S", "4a", 0, 0, 0]], "relaxed_in": "vdW-DF3-opt2", "starting_structure": "a measured one from the Crystallography Open Database", "before_relaxation": {"space_group": "Fm-3m", "cell": {"a": 7.391}, "sites": [["K", "8c", 0.25, 0.25, 0.25], ["S", "4a", 0, 0, 0]]}}, "measured": ["Measured at an unlisted temperature: a = 7.391 Å (Zintl et al., Zeitschrift für Elektrochemie und angewandte physikalische Chemie 40, 588, 1934; COD 1011375). Cells that old were often given in kX units, and so may be 0.2% too short. The relaxed volume is 2.1% smaller."], "notes_on_the_results": {"notes": ["Relaxed K₂S: space group Fm-3m, 3 atoms in the primitive cell, 32.93 Å³ per atom, 1.85 g/cm³", "Neighbours: K has 4 S at 3.18 Å [KS₄ tetrahedron]. S has 8 K at 3.18 Å [SK₈ cube]. The shortest K–K distance is 3.67 Å.", "Formation energy: −1.155 eV per atom, from bcc K (space group Im-3m) and orthorhombic S₈ (space group Fddd).", "Magnetism: no moments survive from a start with parallel spins.", "Band gap (vdW-DF3-opt2): 2.21 eV, indirect, from X to Γ. The least direct gap is 2.44 eV, at Γ."]}, "run_times": {"this_calculation": ["VASP, vdW-DF3-opt2 single point, 2 runs (3 atoms): 23 s (6×6×6 k-mesh) and 34 s (4×4×4 k-mesh, spin-polarised, light settings) on 16 vCPUs.", "The learned potential PET-OMat, finite-difference Hessian to precondition DFT's relaxation (3 atoms): 17 s on 4 vCPUs (Intel Xeon).", "VASP, vdW-DF3-opt2 relaxation (3 atoms, 4×4×4 k-mesh, 3 steps): 40 s on 16 vCPUs (Intel Xeon).", "VASP, vdW-DF3-opt2 single point with band energies (3 atoms, 5×5×5 k-mesh, bands at 34 k-points): 21 s on 16 vCPUs (AMD EPYC).", "Together these used 33 vCPU-minutes."]}}